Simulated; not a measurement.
{"formula": "SmAgPb", "space_group": "P6_3mc", "property": "Seebeck coefficient against doping and temperature", "of": {"carriers": "electrons"}, "method": {"name": "Boltzmann equation at a constant relaxation time, on r²SCAN's bands with spin–orbit coupling", "program": "VASP 6.6.1 and BoltzTraP2 26.3.1", "known_error": "In our tests on six undoped semimetals at 300 K, it had the wrong sign in four, and missed the measured coefficients by 9 to 177 μV/K. In later tests with our DFT code on ScAs and WSi₂, whose bands overlap by over 1 eV, it had the right signs, and missed their small coefficients by up to 7 μV/K. Our only test on a doped crystal whose bands overlap by over 0.1 eV in r²SCAN was Cu₃SbSe₄, which is really a semiconductor, and there it missed measured coefficients by up to 340 μV/K."}, "notes": ["The bands are VASP's, with its own PAW files, since our DFT code can't give spin–orbit coupling with the PAW files that we made to hold 4f in the core. So their gap without the coupling can differ from the ground state's.", "Each mass is that of one parabolic band with as many electrons and the same conductivity or Seebeck coefficient. Those are of the electrons alone, and count the undoped crystal's own among them.", "The values without an axis are for grains of all orientations side by side.", "While one sign of carrier conducts, the coefficient depends on how the relaxation time changes with energy, and not on its length. The second set of values has scattering in proportion to the density of states, which in doped crystals missed measurements by more, nearly always falling short, and sometimes had the wrong sign. Among undoped semimetals it had the measured sign in CoSi, NbP, NbAs, TaAs and ScAs, but on r²SCAN's bands not in Fe₂VAl.", "Doping only moves the Fermi level in the static crystal's bands, which is crude at 10²¹ per cm³. Phonon drag and polarons are left out, and whether the crystal can be so doped or so heated isn't calculated.", "The remaining notes are on the crystal's structure and ground state.", "Sm is calculated as trivalent, with its 4f electrons held in the core, so their moment and levels are left out. Its PAW file is pslibrary's, regenerated with an added f projector that was set by agreement with VASP.", "The ground state's values with spin–orbit coupling are our DFT code's without it, plus the changes that VASP finds in r²SCAN, since our DFT code can't add it with our PAW files that hold 4f electrons in the core."], "caution": "Some of these results are doubtful; see the notes after them.", "values": {"net_doping_per_cm3": [1e+18, 1e+19, 1e+20, 1e+21], "seebeck_coefficient_microvolt_per_K": {"300 K": [-19, -19, -19, -20], "600 K": [-29, -30, -32, -37], "900 K": [-32, -33, -36, -48]}, "seebeck_coefficient_with_scattering_by_density_of_states_microvolt_per_K": {"300 K": [19, 19, 17, 17], "600 K": [40, 40, 39, 27], "900 K": [36, 36, 38, 36]}, "seebeck_coefficient_by_axis_microvolt_per_K": {"a": {"300 K": [-15, -15, -15, -13], "600 K": [-23, -23, -24, -25], "900 K": [-25, -25, -27, -32]}, "c": {"300 K": [-37, -38, -39, -43], "600 K": [-61, -62, -67, -76], "900 K": [-65, -66, -75, -96]}}, "conductivity_over_relaxation_time_1e18_per_ohm_m_s": {"300 K": [50, 50, 52, 72], "600 K": [50, 50, 52, 71], "900 K": [52, 52, 54, 70]}, "conductivity_over_relaxation_time_by_axis_1e18_per_ohm_m_s": {"a": {"300 K": [63, 63, 65, 83], "600 K": [62, 63, 64, 81], "900 K": [63, 63, 65, 79]}, "c": {"300 K": [24, 24, 26, 52], "600 K": [26, 26, 28, 53], "900 K": [29, 30, 31, 53]}}, "undoped_seebeck_coefficient_microvolt_per_K": {"300 K": -19, "600 K": -29, "900 K": -32}, "undoped_seebeck_coefficient_with_scattering_by_density_of_states_microvolt_per_K": {"300 K": 19, "600 K": 40, "900 K": 36}, "undoped_seebeck_coefficient_by_axis_microvolt_per_K": {"a": {"300 K": -15, "600 K": -23, "900 K": -25}, "c": {"300 K": -37, "600 K": -61, "900 K": -65}}, "undoped_conductivity_over_relaxation_time_1e18_per_ohm_m_s": {"300 K": 50, "600 K": 50, "900 K": 52}, "undoped_conductivity_over_relaxation_time_by_axis_1e18_per_ohm_m_s": {"a": {"300 K": 63, "600 K": 62, "900 K": 63}, "c": {"300 K": 24, "600 K": 26, "900 K": 29}}, "undoped_carriers_of_each_sign_per_cm3": {"300 K": 2.9e+20, "600 K": 3.2e+20, "900 K": 3.9e+20}, "fermi_level_above_the_conduction_band_bottom_eV": {"300 K": [0.12, 0.12, 0.13, 0.26], "600 K": [0.1, 0.1, 0.12, 0.24], "900 K": [0.08, 0.08, 0.1, 0.22]}, "conductivity_mass_in_electron_masses": {"300 K": [0.44, 0.45, 0.46, 0.65], "600 K": [0.51, 0.52, 0.53, 0.69], "900 K": [0.6, 0.6, 0.62, 0.74]}, "seebeck_mass_in_electron_masses": {"300 K": [1.2, 1.2, 1.2, 1.4], "600 K": [1.3, 1.3, 1.3, 1.4], "900 K": [1.3, 1.3, 1.3, 1.4]}, "highest_power_factor_over_relaxation_time_1e10_W_per_m_K2_s": {"300 K": 3.0, "600 K": 10, "900 K": 16}, "doping_at_that_power_factor_per_cm3": {"300 K": 1e+21, "600 K": 1e+21, "900 K": 1e+21}, "seebeck_coefficient_at_that_power_factor_microvolt_per_K": {"300 K": -20, "600 K": -37, "900 K": -48}, "overlap_of_these_bands_eV": 0.78}, "structure": {"cell": {"a": 4.818, "c": 7.634}, "sites": [["Sm", "2a", 0, 0, 0], ["Ag", "2b", "1/3", "2/3", 0.1863], ["Pb", "2b", "1/3", "2/3", 0.7814]], "relaxed_in": "r²SCAN", "starting_structure": "a calculated one from the Materials Project"}, "ground_state": {"method": "r²SCAN", "program": "our DFT code", "energy_above_hull_meV_per_atom": 0, "magnetic_order_without_4f_moments": "none"}, "notes_on_the_results": {"notes": ["The undoped crystal's own electrons and holes change the coefficient by 10 μV/K or more up to 10²¹ per cm³ at 300 K, up to 10²¹ at 600 K and up to 10²¹ at 900 K, and the second set's often at heavier doping and lower temperature too. Those values hang on the overlap, and on giving electrons and holes the same relaxation time. r²SCAN can close a real gap. In our DFT code and without spin–orbit coupling, HSE06 gives these bands no gap.", "The bands have an overlap of 0.78 eV, against an overlap of 0.76 eV without spin–orbit coupling. A narrow gap or an overlap can change much with the method, and these results with it. The 4f electrons of Sm are held in the core. That leaves out their moments, which would scatter the carriers, and their levels, which may lie in the gap and trap them.", "Within 0.3 eV of their bottom, the conduction bands have minima at a point near k = (0.49, 0.02, 0) (5 valleys, in one spin–orbit branch). Here k is in the reciprocal axes of the conventional cell. Valleys with a barrier of under 15 meV between them count as one. Where the coupling parts the spins, a valley that is named for a point may lie beside it.", "BoltzTraP2 interpolated the bands from 669 k-points that symmetry leaves distinct, and misses further points in and around the overlap by about 2 meV.", "If the real crystal has a gap, even HSE06 may leave it too narrow or closed, since the structure was relaxed without one, which can move the bonds that set it.", "The undoped values hang on the overlap, and the coefficient above all on the assumption that electrons and holes have the same relaxation time. At 300, 600 and 900 K the two sets disagree even in its sign, so the bands alone don't settle it.", "The highest power factor is sought among the dopings of 10¹⁷ to 10²¹ per cm³ that give the coefficient the carriers' own sign, and leave the Fermi level within 0.5 eV of the overlap. At 300, 600 and 900 K it is still rising at one of those limits. At 300, 600 and 900 K its coefficient is under 100 μV/K in size, so the carriers' own conduction of heat would leave a poor thermoelectric.", "The remaining notes are on the crystal's structure and ground state.", "Learned potentials relaxed some other structures of this formula and put them higher, and DFT didn't calculate them, so one may still be lower."]}, "run_times": {"this_property": ["VASP, r²SCAN single point, 2 runs (6 atoms): 44 s (48 k-points, light settings) and 2.6 min (384 k-points) on 4 vCPUs (AMD EPYC).", "VASP, r²SCAN single point with band energies (6 atoms, 320 k-points, bands at 88 k-points): 6.3 min on 4 vCPUs (AMD EPYC).", "VASP, r²SCAN+SOC single point with band energies, 4 runs (6 atoms, 486 k-points): from 27 min (bands at 30 k-points) to 73 min (bands at 246 k-points) on 16 vCPUs, summing to 3.4 h.", "BoltzTraP2, band interpolation and Boltzmann transport (6 atoms, 22 bands, 669 irreducible k-points): 34 s on 4 vCPUs (AMD EPYC).", "BoltzTraP2, band interpolation and search for valleys (6 atoms, 22 bands, 669 irreducible k-points): 25 s on 4 vCPUs (AMD EPYC).", "Together these used 55 vCPU-hours."]}}